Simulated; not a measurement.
{"formula": "SmTbBr3", "space_group": "C2/m", "property": "relaxed structure and formation energy", "method": {"name": "r²SCAN+rVV10", "program": "our DFT code"}, "notes": ["A learned potential took the relaxation's first steps, and DFT finished it. No distortion of lower symmetry was looked for, except any that an order of spins or orbitals brings, so the crystal may be unstable against one.", "The hull is built from a list of measured and predicted phases of these elements, in the same method. Most of those were relaxed by a learned potential and then loosely by DFT, which in a few left the potential's cell as it was.", "A label such as Br1 counts that element's sites, in the structure's order.", "Our list of phases has no other structure of this formula, so none was compared.", "Sm and Tb are calculated as trivalent, with their 4f electrons held in the core, so those moments and levels are left out. Their PAW files are pslibrary's, regenerated with an added f projector that was set by agreement with VASP."], "values": {"formation_energy_eV_per_atom": -1.779, "energy_above_hull_meV_per_atom": 0, "band_gap_eV": 0.75, "gap_is_direct": false, "least_direct_gap_eV": 0.82, "density_g_per_cm3": 6.05, "volume_Å3_per_atom": 30.15, "magnetic_order_without_4f_moments": "none", "dimensions_of_bonding": 3, "is_polar": false, "nearest_neighbours_Å": {"Sm–Br": 2.88, "Tb–Br": 2.9}, "neighbours": {"Sm": "5 Br at 2.88 to 3.01 Å and 4 Tb (2 at 3.79 and 2 at 3.85 Å)", "Tb": "5 Br (2 at 2.90, 2 at 2.92 and 1 at 3.46 Å), 1 Tb at 3.34 Å and 4 Sm (2 at 3.79 and 2 at 3.85 Å)", "Br1": "2 Tb at 2.90 Å and 1 Sm at 2.90 Å", "Br2": "1 Sm at 2.88 Å and 3 Tb (2 at 2.92 and 1 at 3.46 Å)", "Br3": "3 Sm (1 at 3.00 and 2 at 3.01 Å)"}, "shortest_distances_of_other_pairs_Å": {"Sm–Sm": 3.95}, "lowest_mixture_of_other_formulas": [{"formula": "Sm2Br3", "space_group": "C2/m", "share_of_atoms": 0.5, "formation_energy_eV_per_atom": -1.786, "structure_is_by_analogy": true}, {"formula": "Tb2Br3", "space_group": "C2/m", "share_of_atoms": 0.5, "formation_energy_eV_per_atom": -1.769, "structure_is_by_analogy": true}], "energy_above_that_mixture_meV_per_atom": -1}, "structure": {"cell": {"a": 16.19, "b": 3.948, "c": 10.758, "beta": 118.74}, "sites": [["Sm", "4i", 0.1362, 0, 0.2887], ["Tb", "4i", 0.4164, 0, 0.0488], ["Br", "4i", 0.0502, 0, 0.7346], ["Br", "4i", 0.228, 0, 0.1165], ["Br", "4i", 0.3442, 0, 0.4872]], "relaxed_in": "r²SCAN+rVV10", "before_relaxation": {"source": "a calculated one from the Alexandria database", "space_group": "C2/m", "cell": {"a": 18.026, "b": 3.966, "c": 11.438, "beta": 123.22}, "sites": [["Sm", "4i", 0.1373, 0, 0.286], ["Tb", "4i", 0.4255, 0, 0.0428], ["Br", "4i", 0.0367, 0, 0.7448], ["Br", "4i", 0.2153, 0, 0.1186], ["Br", "4i", 0.3361, 0, 0.4929]]}}, "notes_on_the_results": {"notes": ["Through its 5 Br, Sm shares edges with 2 Sm, and corners with 2 Sm (Sm–Br–Sm 82°) and 5 Tb. Through its 5 Br, Tb shares edges with 4 Tb, and corners with 5 Sm.", "The crystal's strongest bonds, judged by their lengths, formed layers before its relaxation, and now form a three-dimensional network. A bond that joins them, Tb–Br, has shortened from 4.33 to 3.46 Å.", "The formation energy is relative to rhombohedral Sm, hcp Tb (taken without spin, though weak 5d moments would lower that metal by about 20 meV per atom in r²SCAN with 4f frozen) and solid Br₂.", "Holding 4f in the core leaves false steps in formation energy from one lanthanide to the next. The energy above the hull mostly cancels these steps. A frozen 4f shell overstates the lanthanides' contraction. In our r²SCAN tests against measured cells, insulators' volumes were typically 2% too large with Pr or Nd and 1 to 2% too small with Dy to Tm, against 0.5% too large with Y, La or Lu. Sm's empty 4f level may really lie below the conduction band, and narrow the gap. Sm is really divalent in salts such as its diiodide, but is held trivalent here. This crystal's salt-forming anions can't take three electrons from each Sm, so it may really hold Sm²⁺, with another gap, volume and energy, or lie above a mixture that does.", "No moments survive from a start with parallel spins.", "The band gap is indirect, from a point near k = (0.02, 0.32, −0.49) to a point near k = (1, 0.42, 0). The least direct gap lies at a point near k = (0, 0.36, 0). Here k is in the reciprocal axes of the conventional cell."], "on_the_method": {"known_error": "On compounds with a large volume per atom in our tests, it missed measured formation enthalpies by 0.06 eV per atom and volumes by 1.7% on average. Its competing phases and elements may have used any of our builds. Put on one zero, their energies agreed within 0.13 meV per atom in nine of ten, but about one magnetic run in fifty ended in another state."}}, "run_times": {"relaxation_and_ground_state": ["The learned potential PET-OMat, first guess at the structure, which DFT may not use (10 atoms): 10 s on 4 vCPUs (AMD EPYC).", "Our DFT code, r²SCAN+rVV10 single point (10 atoms, 36 k-points, spin-polarised): 30 s on 4 vCPUs (Intel Xeon).", "Our DFT code, r²SCAN+rVV10 single point, 2 runs (10 atoms): 8 s (160 k-points) and 8 s (144 k-points) on 16 vCPUs (Intel Xeon).", "Our DFT code, r²SCAN+rVV10 relaxation, 2 runs (10 atoms, 81 k-points): 7 s (2 steps) and 20 s (8 steps) on 16 vCPUs (Intel Xeon).", "Our DFT code, r²SCAN+rVV10 single point with band energies, 3 runs (10 atoms, 81 k-points): from 9 s (bands at 45 k-points) to 13 s (bands at 59 k-points) on 16 vCPUs (Intel Xeon), summing to 35 s.", "Together these used 23 vCPU-minutes."]}}